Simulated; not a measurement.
{"property": "core-level binding energies and their shifts (XPS)", "surface": "bare AlN(10-10)", "species": "TaCl5 (tantalum pentachloride), adsorbed whole. Its Ta is bonded to 2 N of the surface; 4 of its Cl are each bonded to 1 Al of the surface.", "structure_from": "r²SCAN+rVV10 in our DFT code relaxed it, after a search with a learned potential. It's the lowest structure found in which the adsorbate stays whole, but the search also met a lower product of a reaction. In that functional it lies at -5.59 eV from the clean slab and the free adsorbate.", "series": ["Core levels after adsorption of compounds of Ta on bare AlN(10-10), changing the ligands", "Core levels after adsorption of the compounds MCl5 on bare AlN(10-10), changing the central atom M", "Core levels after adsorption of TaCl5 on the bare nonpolar faces of hexagonal semiconductors, changing the compound"], "slab": "The slab was cut from the bulk crystal, with 4 bilayers and a bare, relaxed back. The lowest 2 are held. Here its cell has 48 Al, 48 N, Ta and 5 Cl in all, on 0.93 nm², which makes 1.08 of the added species per nm².", "definition": "A binding energy is the energy that takes one electron out of that atom's core shell, with the other electrons relaxed and the nuclei held, as in the main line of an X-ray photoelectron spectrum (XPS). It counts from the clean face's vacuum level, with the substrate's own lines held where they are on the clean face, as spectra are aligned in practice. A measured spectrum counts from the sample's Fermi level, and so lies several eV lower, so it's the distances between the lines here, the substrate's included, that compare with one. A shift is this line less the other, so that a positive one is a higher binding energy. Its initial-state part is the change in the depth of the shell's Kohn–Sham level without a hole, and its final-state part is the rest, which is negative where the hole is better screened. Satellites, multiplets and vibrations are left out.", "method": "Plane-wave PAW DFT in VASP 6.6.1, in r²SCAN, HSE06 and PBEsol, all on that one structure, with a cutoff of 450 eV, real-space projectors, Gaussian smearing of 0.05 eV, the Γ point, and the Coulomb kernel cut off across the vacuum. The PAW files are Al_GW, N_GW, Ta_pv and Cl_GW. Each energy is the difference of two self-consistent total energies, with and without the hole (ΔSCF). The hole is spherical and has no spin, and the rest of the core is frozen. The runs have no spin. The electron leaves the slab. Our own classical correction turns the thin slab, with a hole in every cell, into a thick solid with one hole. It treats the hole as a charge in a layered dielectric (after Komsa and Pasquarello, Phys. Rev. Lett. 110, 095505, 2013), whose permittivity is the slab's own answer to a field in r²SCAN. With a hole the bands' fillings are held, with few or no empty bands, so VASP's warnings of too few bands and of their order are expected. The energy is minimised until a step gains under 3 meV, or for at most 16 steps (twice, if those still gain over 30), in PBEsol from the ground state's orbitals, and then in each other functional from the last one's. That aims at the state which grows out of the ground state, though where the hole pulls an empty level down, electrons can drift into it. Charges are Bader's, from critic2, and count the hole's own. They're only a rough guide to a shift, since a hole makes its atom's basin swell, and the border between two atoms of one element moves easily. So a species' gain of Bader electrons overstates what the hole draws from the slab, most of all where its atom is bonded to the surface. A bond here is a distance within about 0.4 Å of the sum of two covalent radii.", "scale": "The calculation gives only differences, so each functional is made to match one measured line of each element, which no shift depends on: Ta 4f7/2 at 21.6 eV from the Fermi level in tantalum (as given by the X-Ray Data Booklet), with HSE06 made to match r²SCAN on TaCl5 gas instead; Cl 2p3/2 at 207.39 eV in HCl gas (as given by Beach, 1985); Al 2p3/2 at 72.7 eV from the Fermi level in aluminium (as given by Preobrajenski et al., 2021), with HSE06 made to match r²SCAN on AlCl3 gas instead; N 1s at 405.52 eV in NH3 gas (as given by Jana and Herbert, 2023). ", "known_errors": "Our lab check was on OH, water and small molecules on oxides, half of them on TiO₂. r²SCAN missed 14 measured shifts between two lines of one element in one sample by 0.30 eV on average, or 11% of their mean size (HSE06 by 0.31 eV and PBEsol by 0.29 eV), and by 1.1 at most, and had the right sign in 14 of the 14 of 0.2 eV or more. It missed 4 distances between lines of unlike elements by 0.34 eV on average, or 0.16% (HSE06 by 0.26 eV and PBEsol by 0.53 eV), and by 0.5 at most. That met our own marks. It had no case like this one, with such a species on this sort of substrate, so these values' errors may be larger. A transition metal's own line in a compound is less sure: r²SCAN missed 6 measured shifts of Ti, Cr, Fe and Co between gases by 0.45 eV on average, or 18% (HSE06 by 0.30 eV). The scale of Ta and Al is set in a metallic crystal, and carries over to other materials less well. On such scales r²SCAN's binding energies of gases were off from measurements by -0.1 to +0.1 eV for Sn, -1.2 to -0.3 eV for Ti, -1.1 to -0.3 eV for Cr, +0.3 to +0.4 eV for Fe and +0.2 to +0.9 eV for Co (at most 0.3%), and no other element was tested. A distance between such a line and another element's has that error too, and shifts between like compounds should be surer. On the molecules by which we chose the PAW files, r²SCAN's shifts differed on average from those of all-electron PySCF, whose whole core relaxes, by 0.19 eV for Ta (6%; 3 molecules; 0.07 eV in the final-state part alone), 0.09 eV for Cl (3%; 7 molecules; 0.03 eV in the final-state part alone), 0.15 eV for Al (6%; 6 molecules; 0.09 eV in the final-state part alone) and 0.04 eV for N (1%; 8 molecules; 0.02 eV in the final-state part alone). In tests on a few insulators and semiconductors, a line moved by 0.03 eV on average and 0.16 at most with the holes twice as far apart, at the same coverage (21 holes, in PBEsol); by 0.03 eV on average and 0.10 at most with a thicker slab (9 holes, in PBEsol); by 0.01 eV on average and 0.08 at most with a finer k-mesh (15 holes, in PBEsol); by 0.03 eV on average and 0.13 at most with a cutoff of 600 eV and exact projectors (9 holes, in r²SCAN). Between our thin slabs of one compound, the distance of the substrate's own lines from each other varies by up to about 0.4 eV (0.7 in SrTiO₃). No shift of a surface species from a free molecule was checked against measurements, and such a one also has the error of the face's vacuum level. The lines are for this coverage, and include the field of the species in the other cells. In three PBEsol tests outside metals, a quarter of the coverage moved a line by 0.14 to 0.37 eV, or 14 to 27% of the species' change to the vacuum level. A line also depends on its structure: bonds 0.02 Å shorter moved one molecule's Hf 4f by 0.22 eV.", "doubts_on_the_structure": ["It counts as whole, but has 1 Ta–Cl bond stretched by over 18%, and so has gone part of the way to a reaction."], "substrate": {"about": "Its own lines are of a hole on one atom near the clean slab's middle, which is only 4 Å under its outermost atoms, moved by their initial-state shifts to the mean of that element's atoms there.", "binding_energy_eV": {"Al 2p3/2": {"r²SCAN": 77.53, "HSE06": 77.4, "PBEsol": 77.48}, "N 1s": {"r²SCAN": 401.11, "HSE06": 401.12, "PBEsol": 401.35}}, "electronic_permittivity_in_the_slab's_middle_in_r²SCAN": 4.3, "change_of_the_vacuum_level_from_the_clean_face's_in_r²SCAN_eV": 1.0}, "lines": [{"line": "Ta 4f7/2", "atom": "Ta1", "which_is": "Ta in TaCl5, bonded to 5 Cl, and to 2 N of the surface", "atoms_like_it_with_itself": 1, "bond_lengths_ang": {"Cl": [2.34, 2.6, 2.6, 2.68, 2.68], "surface N": [2.05, 2.05]}, "height_over_the_clean_face's_outermost_heavy_atom_ang": 1.6, "rerun": "So r²SCAN and HSE06 were run again from r²SCAN's own ground state, which stops sooner, with less of that transfer, and those are the values here. Where a transfer is real, the first value may be the better one. PBEsol's correction for the images takes the new dipole too. At first r²SCAN gave 31.13 eV.", "doubt": "Its energy was slow to settle, probably as electrons drifted into a level that the hole pulls down. So every functional's value may include some or all of that transfer, and a measured line may be split, or lie higher. ", "binding_energy_eV": {"r²SCAN": 31.39, "HSE06": 31.41, "PBEsol": 30.84}, "shifts": [{"from": "free TaCl5's Ta bonded to 5 Cl", "eV": {"r²SCAN": -2.46, "HSE06": -2.43, "PBEsol": -2.41}, "initial-state_part_in_r²SCAN_eV": -0.69, "final-state_part_in_r²SCAN_eV": -1.77}], "in_r²SCAN": {"bader_charge_without_and_with_the_hole_e": [2.49, 2.13], "species'_gain_of_bader_electrons_with_the_hole": 0.73, "correction_for_the_hole's_images_already_included_eV": 3.56}}, {"line": "Cl 2p3/2", "atom": "Cl2", "which_is": "Cl in TaCl5, bonded to Ta, and to Al of the surface", "atoms_like_it_with_itself": 4, "bond_lengths_ang": {"Ta": [2.6], "surface Al": [2.29]}, "height_over_the_clean_face's_outermost_heavy_atom_ang": 2.0, "binding_energy_eV": {"r²SCAN": 204.19, "HSE06": 204.18, "PBEsol": 204.22}, "shifts": [{"from": "free TaCl5's Cl bonded to Ta (the mean of 5 such atoms, at 205.97 eV in r²SCAN, which lie from 205.54 to 206.26)", "eV": {"r²SCAN": -1.78, "HSE06": -1.83, "PBEsol": -1.75}, "initial-state_part_in_r²SCAN_eV": -0.67, "final-state_part_in_r²SCAN_eV": -1.11}], "in_r²SCAN": {"bader_charge_without_and_with_the_hole_e": [-0.72, -0.03], "species'_gain_of_bader_electrons_with_the_hole": 0.22, "range_of_the_like_atoms'_initial-state_shifts_from_this_one_eV": [0.0, 0.08], "correction_for_the_hole's_images_already_included_eV": 3.64}}, {"line": "Cl 2p3/2", "atom": "Cl3", "which_is": "Cl in TaCl5, bonded to Ta", "atoms_like_it_with_itself": 1, "bond_lengths_ang": {"Ta": [2.34]}, "height_over_the_clean_face's_outermost_heavy_atom_ang": 3.9, "binding_energy_eV": {"r²SCAN": 203.21, "HSE06": 203.23, "PBEsol": 203.3}, "shifts": [{"from": "free TaCl5's Cl bonded to Ta (the mean of 5 such atoms, at 205.97 eV in r²SCAN, which lie from 205.54 to 206.26)", "eV": {"r²SCAN": -2.76, "HSE06": -2.77, "PBEsol": -2.66}, "initial-state_part_in_r²SCAN_eV": -1.48, "final-state_part_in_r²SCAN_eV": -1.28}], "in_r²SCAN": {"bader_charge_without_and_with_the_hole_e": [-0.53, 0.1], "species'_gain_of_bader_electrons_with_the_hole": 0.37, "correction_for_the_hole's_images_already_included_eV": 3.87}}, {"line": "Al 2p3/2", "atom": "Al4", "which_is": "surface Al bonded to 3 N, and to Cl of the species", "atoms_like_it_with_itself": 2, "bond_lengths_ang": {"N": [1.78, 1.89, 1.9], "species Cl": [2.29]}, "height_over_the_clean_face's_outermost_heavy_atom_ang": 0.0, "binding_energy_eV": {"r²SCAN": 77.9, "HSE06": 77.8, "PBEsol": 77.81}, "shifts": [{"from": "the substrate's own line", "eV": {"r²SCAN": 0.36, "HSE06": 0.4, "PBEsol": 0.33}, "initial-state_part_in_r²SCAN_eV": 0.28, "final-state_part_in_r²SCAN_eV": 0.08}], "in_r²SCAN": {"bader_charge_without_and_with_the_hole_e": [2.38, 2.62], "correction_for_the_hole's_images_already_included_eV": 3.45}}, {"line": "Al 2p3/2", "atom": "Al5", "which_is": "surface Al bonded to 3 N, and to Cl of the species", "atoms_like_it_with_itself": 2, "bond_lengths_ang": {"N": [1.84, 1.84, 1.95], "species Cl": [2.2]}, "height_over_the_clean_face's_outermost_heavy_atom_ang": 0.0, "binding_energy_eV": {"r²SCAN": 78.69, "HSE06": 78.6, "PBEsol": 78.54}, "shifts": [{"from": "the substrate's own line", "eV": {"r²SCAN": 1.15, "HSE06": 1.2, "PBEsol": 1.06}, "initial-state_part_in_r²SCAN_eV": 1.12, "final-state_part_in_r²SCAN_eV": 0.03}], "in_r²SCAN": {"bader_charge_without_and_with_the_hole_e": [2.4, 2.63], "correction_for_the_hole's_images_already_included_eV": 3.47}}, {"line": "N 1s", "atom": "N6", "which_is": "surface N bonded to 3 Al, and to Ta of the species", "atoms_like_it_with_itself": 2, "bond_lengths_ang": {"Al": [1.9, 1.95, 2.0], "species Ta": [2.05]}, "height_over_the_clean_face's_outermost_heavy_atom_ang": 0.1, "binding_energy_eV": {"r²SCAN": 401.67, "HSE06": 401.76, "PBEsol": 401.88}, "shifts": [{"from": "the substrate's own line", "eV": {"r²SCAN": 0.57, "HSE06": 0.64, "PBEsol": 0.53}, "initial-state_part_in_r²SCAN_eV": 0.94, "final-state_part_in_r²SCAN_eV": -0.37}], "in_r²SCAN": {"bader_charge_without_and_with_the_hole_e": [-2.04, -1.61], "correction_for_the_hole's_images_already_included_eV": 3.51}}], "agreement_of_the_functionals": {"shifts_whose_sign_they_agree_on": 6, "shifts_whose_sign_they_disagree_on": 0, "their_mean_span": "0.09 eV, or 6% of the shifts' mean size"}, "clean_face's_top_atoms'_binding_energies_in_r²SCAN_eV": ["N bonded to 3 Al, 0.0 Å deep: 400.17", "Al bonded to 3 N, 0.2 Å deep: 78.31", "Al bonded to 4 N, 0.8 Å deep: 77.14", "N bonded to 4 Al, 0.8 Å deep: 401.69"], "structure": {"about": "In Å, with z along the outward normal. The atoms with lines are numbered, and the rest of the species and the slab's nearest atoms follow.", "cell_ang": [[10.556, 0.0, 0.0], [-4.685, 8.773, 0.0], [0.0, 0.0, 23.0]], "atoms": ["Ta1 0.00 0.00 0.00", "Cl2 -2.34 1.06 0.43", "Cl3 -0.02 0.03 2.34", "Al4 -0.08 3.43 -1.62", "Al5 2.36 -1.12 -1.63", "N6 1.28 0.50 -1.52", "Cl 2.37 -1.11 0.58", "Cl -0.40 -2.59 0.58", "Cl 0.41 2.54 0.43", "N -0.91 5.01 -1.65", "N 3.98 -0.85 -2.44", "N 1.24 -2.33 -2.47", "N 1.62 3.50 -2.43", "Al -0.25 0.46 -2.65", "N -1.12 2.09 -2.47", "Al 2.51 1.84 -2.34", "N -1.13 -0.78 -1.52", "Al -0.38 -2.58 -1.63", "Al -2.80 1.98 -1.61", "Al -2.54 4.76 -2.40", "Al 0.20 6.23 -2.37", "Al 3.69 -0.32 -4.26", "Al 1.33 4.07 -4.25", "Al -1.42 2.65 -4.27", "Al 0.97 -1.82 -4.27", "Al -3.22 -3.89 -1.78", "N 0.07 -0.14 -4.33", "Al 5.03 0.51 -1.78", "N 2.76 1.33 -4.20", "N 6.75 0.60 -2.43", "N 4.16 2.04 -1.60", "N -1.51 -3.78 -2.44", "N -3.66 3.54 -1.65"]}, "run_times": ["the ground state of a slab in VASP, in PBEsol and then r²SCAN and then HSE06, with its answer to a field (102 atoms): 834 s on 16 vCPUs (AMD EPYC).", "a core hole of a slab in VASP, in PBEsol and then r²SCAN and then HSE06, 6 runs (102 atoms): 292 to 763 s each on 16 vCPUs (AMD EPYC, Intel Xeon).", "a core hole of a slab in VASP, in r²SCAN and then HSE06 (102 atoms): 648 s on 16 vCPUs (AMD EPYC)."]}